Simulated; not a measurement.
{"formula": "Ra2ZnPuO6", "space_group": "Fm-3m", "property": "effective masses", "method": {"name": "r²SCAN without spin–orbit coupling or phonons, as the bare bands' conductivity masses, averaged over each edge's carriers at 300 K", "program": "The DFT code and BoltzTraP2 26.3.1"}, "notes": ["The distance to the next band is the least at one k-point, among the states within 0.1 eV of the edge.", "The masses are averaged over magnetic domains.", "The moments are held in their order, which a real crystal may have lost at 300 K. Another order, even of nearly the same energy, can halve or double a heavy mass.", "In reality an actinide's 5f bands are much changed by spin–orbit coupling and by correlation, which are left out, so the figures for any edge that is made of them are only a rough guide.", "The remaining notes are on the crystal's structure and ground state.", "Nearly all the compounds of Ra from which the hull is built are copies of like elements' compounds, so a missing competing phase is likelier than usual.", "A partly filled 5f shell has several states in r²SCAN, and a calculation can end in one that is up to 0.1 eV per atom above the lowest, with another gap and another ranking of the magnetic orders.", "r²SCAN puts the filled 5f levels of plutonium too high and the empty ones too low, so the real gap may be much wider than r²SCAN's, as it was by 1.5 to 2 eV in our tests of three dioxides.", "With spin–orbit coupling a gap in r²SCAN is usually too narrow, so it needn't be nearer the real one than the gap without.", "r²SCAN can choose the wrong magnetic order, or give one to a crystal that really has none."], "caution": "Some of these results are doubtful; see the notes after them.", "values": {"electron_mass_mₑ": 9.8, "electron_density_of_states_mass_mₑ": 12, "effective_density_of_conduction_states_at_300_K_per_cm3": 1.1e+21, "distance_to_the_next_conduction_band_of_its_spin_eV": 0.0, "hole_mass_mₑ": 6.3, "hole_density_of_states_mass_mₑ": 5.7, "effective_density_of_valence_states_at_300_K_per_cm3": 3.4e+20, "distance_to_the_next_valence_band_of_its_spin_eV": 0.86}, "structure": {"cell": {"a": 8.456}, "sites": [["Ra", "8c", 0.25, 0.25, 0.25], ["Zn", "4a", 0, 0, 0], ["Pu", "4b", 0.5, 0.5, 0.5], ["O", "24e", 0.2546, 0, 0]], "relaxed_in": "r²SCAN", "starting_structure": "a guess, made by putting other elements into another crystal's structure, with its cell estimated from like compounds, by learned potentials and a fit to DFT's volumes"}, "ground_state": {"method": "r²SCAN", "program": "dft", "energy_above_hull_meV_per_atom": 0, "magnetic_order": "antiferromagnetic"}, "notes_on_the_results": {"notes": ["HSE06 puts a band edge in another valley, so the masses may differ from these.", "The gap of these bands, 0.78 eV, is well under HSE06's, 2.68, so their edges may be other states than the real ones, or have other shapes.", "The magnetic cell is twice as large as the crystal's primitive cell. That folds the bands, so the next band can be the same one, brought from another wavevector.", "The remaining notes are on the crystal's structure and ground state.", "The ground state's moments on plutonium are the spins alone, without the orbital moments that spin–orbit coupling brings. The real moments on plutonium, and their order, may be quite different, or they may vanish.", "In its magnetic order, a distortion strains the crystal by up to 0.4%, which is averaged out in the structure that is given."], "on_the_method": {"known_error": "We have no test on magnets or on bands as narrow as its electrons' and holes', whose masses depend strongly on the functional, and whose real carriers often hop as small polarons."}}, "run_times": {"this_property": ["r²SCAN single point with band energies, 4 runs (20 atoms, 196 k-points, spin-polarised): from 34 s (bands at 28 k-points) to 2.2 min (bands at 320 k-points) on 16 vCPUs (Intel Xeon), summing to 5.7 min.", "BoltzTraP2, band interpolation and Boltzmann transport (20 atoms, 8 bands, 129 irreducible k-points): 4 s on 4 vCPUs (Intel Xeon).", "Together these used 92 vCPU-minutes."]}}